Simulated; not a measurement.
{"material": "amorphous Ga₀.₆Sr₀.₄O₁.₃ on 4H-SiC", "family": "amorphous insulators on GaN and silicon carbide", "design": {"channel": "4H-SiC", "host": "Ga", "guest": "Sr", "share": 0.4, "nitrogen": 0}, "what": "one cell of amorphous Ga₀.₆Sr₀.₄O₁.₃", "formula": "Ga30Sr20O65", "method": "Quenched from the melt with the learned potential PET-MAD, which also gave the vibrations, and relaxed with its cell in r²SCAN (our DFT code). The gap with vibrations is from one snapshot, so its difference from the gap at rest is noisy. A gap is at Γ. It passes over one filled level for every 20 anions, and up to as many empty ones that are spread over fewer than ten atoms. The optical permittivity is from r²SCAN in VASP.", "check_against_measurements": {"summary": "Barriers for holes were compared with 18 photoemission values from three groups, mostly of simple oxides on GaN. A change of insulator within one group's values was 0.63 eV off, against 1.03 eV for predicting no change, but among the metal oxides alone it was hardly better than predicting no change. Barriers for electrons failed the same check (1.6 eV off, no better than no change), and oxynitrides, the interface's own dipole and the other properties are unchecked.", "properties": {"barrier for holes": {"bar": "missed, with an error in a change of 0.63 eV, where 0.5 was allowed and predicting no change gives 1.03", "least_change_taken_as_resolved": "0.65 eV"}}, "failed": {"barrier for electrons": "an error in a change of 1.63 eV, against a bar of 0.50 and 1.60 for predicting no change"}}, "known_limit": "Against 12 measured cases on GaN and SiC, ten of this method's conduction edges were within about 0.8 eV, as often high as low. MgO's was about 3 eV too low, and that of an oxide of Al and Ti 1.5 eV too high. So a change in the barrier for electrons between insulators was no better than predicting none.", "caveats": ["By our own rule, a cell is partly crystallised if its cations' strongest Bragg peak is over half a perfect crystal's. Glassy ones have 0.15 to 0.4 of it, and some lie between.", "The hybrid's gaps of these glasses can miss those of real films by about 2 eV either way. Silica's is 9.9 eV against a measured 8.9 (Afanas'ev and Stesmans, 2000), and MgO's barriers on GaN are 2.3 eV for holes and 0.1 for electrons, against a measured 1.2 and 2.8 (Supardan and colleagues, 2019)."], "quench_ps": 14.1, "partly_crystallised": false, "density_g_cm3": 4.65, "optical_permittivity_zz": 3.163, "gap_ev": {"r2scan": 3.077, "hse06": 4.154, "dielectric_dependent_pbe0": 5.521, "dielectric_dependent_pbe0_with_vibrations": 5.262}, "cations": {"Ga": {"anions_around": 4.1, "median_bond_angstrom": 1.852}, "Sr": {"anions_around": 6.35, "median_bond_angstrom": 2.596}}, "largest_force_left_ev_angstrom": 0.049, "structure_from_learned_potential": {"lattice_angstrom": [[12.045, 0.0, 0.0], [0.0, 12.045, 0.0], [0.0, 0.0, 12.045]], "sites_fractional": [["O", 0.0954, 0.886, 0.5934], ["O", 0.035, 0.7765, 0.9895], ["O", 0.1319, 0.1709, 0.8604], ["O", 0.0732, 0.1875, 0.2721], ["Ga", 0.01, 0.4709, 0.3441], ["O", 0.6849, 0.7493, 0.6269], ["O", 0.3992, 0.3341, 0.8472], ["Ga", 0.4175, 0.9332, 0.7645], ["Sr", 0.8267, 0.9692, 0.2472], ["Ga", 0.3121, 0.6894, 0.7128], ["O", 0.0505, 0.4979, 0.4886], ["Ga", 0.9367, 0.2447, 0.2374], ["Ga", 0.0214, 0.925, 0.9865], ["Sr", 0.5595, 0.5849, 0.6285], ["Ga", 0.0085, 0.1074, 0.792], ["O", 0.7806, 0.2555, 0.6129], ["Ga", 0.7455, 0.4909, 0.8909], ["Sr", 0.8446, 0.7114, 0.0255], ["Ga", 0.7931, 0.7145, 0.7303], ["Ga", 0.4956, 0.5069, 0.0351], ["O", 0.708, 0.5932, 0.7852], ["O", 0.408, 0.8979, 0.9167], ["O", 0.8554, 0.5124, 0.989], ["O", 0.8033, 0.1724, 0.2231], ["Ga", 0.6178, 0.0676, 0.8475], ["Ga", 0.2478, 0.0767, 0.8671], ["O", 0.6527, 0.6979, 0.058], ["O", 0.7616, 0.0667, 0.795], ["O", 0.4182, 0.7994, 0.6928], ["O", 0.3027, 0.0302, 0.7338], ["O", 0.5153, 0.7805, 0.2741], ["Ga", 0.2747, 0.8361, 0.9652], ["O", 0.5527, 0.3573, 0.6982], ["Sr", 0.2789, 0.5037, 0.4957], ["Sr", 0.0789, 0.691, 0.1709], ["O", 0.689, 0.5994, 0.2942], ["Sr", 0.7917, 0.4372, 0.1735], ["Ga", 0.2276, 0.8897, 0.2188], ["O", 0.5014, 0.5631, 0.1736], ["O", 0.4464, 0.9814, 0.4106], ["O", 0.6905, 0.9136, 0.4254], ["O", 0.7914, 0.8034, 0.8543], ["O", 0.3349, 0.1411, 0.9769], ["O", 0.8478, 0.7031, 0.4556], ["Ga", 0.8092, 0.9513, 0.8862], ["Sr", 0.0316, 0.3779, 0.9246], ["O", 0.3198, 0.0079, 0.1928], ["Sr", 0.6304, 0.18, 0.3289], ["O", 0.9598, 0.3858, 0.7124], ["O", 0.7401, 0.3463, 0.8363], ["Sr", 0.5757, 0.762, 0.8963], ["Sr", 0.16, 0.1358, 0.0984], ["Ga", 0.3585, 0.0753, 0.3259], ["Sr", 0.3528, 0.652, 0.2645], ["O", 0.8822, 0.9823, 0.028], ["Sr", 0.0595, 0.7861, 0.7699], ["O", 0.2285, 0.568, 0.0844], ["O", 0.968, 0.0069, 0.4116], ["O", 0.4341, 0.1942, 0.2643], ["O", 0.9137, 0.3543, 0.3434], ["Ga", 0.5973, 0.6819, 0.1936], ["Ga", 0.8484, 0.2873, 0.745], ["O", 0.0899, 0.9605, 0.2], ["Ga", 0.0894, 0.0497, 0.3347], ["O", 0.2669, 0.3462, 0.6293], ["O", 0.6093, 0.4444, 0.9567], ["O", 0.21, 0.3288, 0.0629], ["O", 0.2452, 0.7205, 0.8585], ["O", 0.8509, 0.9158, 0.5992], ["O", 0.9191, 0.211, 0.8571], ["O", 0.8645, 0.7798, 0.2124], ["Sr", 0.7063, 0.0571, 0.5988], ["O", 0.5825, 0.1942, 0.9232], ["Ga", 0.9844, 0.9828, 0.5635], ["Ga", 0.5633, 0.9127, 0.3342], ["Ga", 0.8257, 0.6746, 0.3097], ["Sr", 0.4884, 0.032, 0.0742], ["O", 0.9755, 0.9632, 0.8369], ["O", 0.5894, 0.3769, 0.2851], ["Ga", 0.3408, 0.294, 0.9837], ["Sr", 0.2815, 0.8862, 0.5157], ["O", 0.1778, 0.9596, 0.953], ["Ga", 0.4465, 0.345, 0.2352], ["O", 0.5323, 0.0282, 0.7269], ["Ga", 0.7661, 0.8179, 0.5175], ["O", 0.0044, 0.1162, 0.6403], ["O", 0.4257, 0.6017, 0.94], ["O", 0.3286, 0.4251, 0.2825], ["Ga", 0.6461, 0.3215, 0.5801], ["Sr", 0.0709, 0.2966, 0.5748], ["O", 0.3753, 0.5514, 0.6974], ["Ga", 0.2233, 0.4384, 0.1699], ["O", 0.6158, 0.0059, 0.2266], ["O", 0.1354, 0.5117, 0.2705], ["Sr", 0.0501, 0.7173, 0.4941], ["O", 0.9236, 0.5689, 0.2593], ["O", 0.4382, 0.3649, 0.0795], ["Sr", 0.7974, 0.1823, 0.0104], ["O", 0.6485, 0.9594, 0.9501], ["Ga", 0.5912, 0.5007, 0.3783], ["O", 0.208, 0.4772, 0.8559], ["O", 0.6725, 0.4562, 0.5065], ["O", 0.2084, 0.7897, 0.3347], ["Ga", 0.3093, 0.4242, 0.7543], ["Ga", 0.2741, 0.5845, 0.9416], ["Ga", 0.5748, 0.3307, 0.8494], ["O", 0.9409, 0.3039, 0.0953], ["O", 0.9281, 0.6726, 0.6795], ["O", 0.2204, 0.6899, 0.5943], ["Sr", 0.8667, 0.5078, 0.5811], ["O", 0.2679, 0.79, 0.1077], ["O", 0.2263, 0.059, 0.4065], ["O", 0.5736, 0.2031, 0.5195], ["O", 0.4674, 0.564, 0.4374], ["Sr", 0.4157, 0.1989, 0.6461]]}, "structure_after_r2scan": {"lattice_angstrom": [[12.196, -0.112, -0.143], [-0.112, 12.176, -0.07], [-0.143, -0.07, 11.746]], "sites_fractional": [["O", 0.0916, 0.8879, 0.5947], ["O", 0.0298, 0.7775, 0.992], ["O", 0.1375, 0.1635, 0.8571], ["O", 0.0614, 0.17, 0.2444], ["Ga", 0.0147, 0.4671, 0.3513], ["O", 0.6843, 0.7469, 0.6249], ["O", 0.399, 0.3351, 0.8395], ["Ga", 0.4239, 0.9333, 0.7623], ["Sr", 0.814, 0.9648, 0.2479], ["Ga", 0.3158, 0.6912, 0.7059], ["O", 0.0575, 0.5123, 0.4955], ["Ga", 0.9339, 0.2473, 0.245], ["Ga", 0.0232, 0.9246, 0.0121], ["Sr", 0.5576, 0.5825, 0.6318], ["Ga", 0.0071, 0.1076, 0.7957], ["O", 0.777, 0.2513, 0.6177], ["Ga", 0.7471, 0.4959, 0.8928], ["Sr", 0.8405, 0.7211, 0.0251], ["Ga", 0.7889, 0.7163, 0.7354], ["Ga", 0.4958, 0.5061, 0.0347], ["O", 0.7025, 0.5983, 0.7921], ["O", 0.4118, 0.8997, 0.9173], ["O", 0.8592, 0.5255, 0.9907], ["O", 0.8021, 0.1717, 0.2329], ["Ga", 0.6217, 0.0696, 0.8516], ["Ga", 0.2485, 0.0679, 0.8565], ["O", 0.6533, 0.695, 0.0631], ["O", 0.7643, 0.0715, 0.8027], ["O", 0.4284, 0.7959, 0.6985], ["O", 0.307, 0.0215, 0.7219], ["O", 0.5129, 0.7809, 0.2759], ["Ga", 0.28, 0.8355, 0.9595], ["O", 0.5592, 0.3612, 0.7017], ["Sr", 0.2769, 0.5022, 0.4911], ["Sr", 0.0765, 0.6794, 0.1659], ["O", 0.6877, 0.6014, 0.2994], ["Sr", 0.7776, 0.4453, 0.1611], ["Ga", 0.2271, 0.8843, 0.2079], ["O", 0.4971, 0.5646, 0.1766], ["O", 0.4414, 0.9822, 0.4117], ["O", 0.6874, 0.9107, 0.4263], ["O", 0.7792, 0.8125, 0.8556], ["O", 0.3395, 0.142, 0.9646], ["O", 0.8526, 0.7061, 0.4633], ["Ga", 0.814, 0.9554, 0.8913], ["Sr", 0.0282, 0.3883, 0.9297], ["O", 0.3205, 0.0006, 0.1832], ["Sr", 0.6279, 0.184, 0.3271], ["O", 0.9581, 0.3879, 0.7146], ["O", 0.7468, 0.3497, 0.8444], ["Sr", 0.5746, 0.7668, 0.899], ["Sr", 0.1755, 0.1319, 0.0895], ["Ga", 0.3574, 0.072, 0.3197], ["Sr", 0.3521, 0.6542, 0.2665], ["O", 0.8794, 0.9776, 0.041], ["Sr", 0.0585, 0.7956, 0.7787], ["O", 0.2287, 0.5645, 0.0822], ["O", 0.9707, 0.9957, 0.4019], ["O", 0.4282, 0.1927, 0.2572], ["O", 0.9539, 0.3321, 0.377], ["Ga", 0.5946, 0.6818, 0.199], ["Ga", 0.8505, 0.2885, 0.7496], ["O", 0.0908, 0.9524, 0.1708], ["Ga", 0.0834, 0.0426, 0.3183], ["O", 0.2652, 0.3435, 0.621], ["O", 0.6157, 0.4455, 0.9667], ["O", 0.2094, 0.3256, 0.0566], ["O", 0.2475, 0.7177, 0.8527], ["O", 0.8492, 0.9217, 0.5992], ["O", 0.9262, 0.2151, 0.8636], ["O", 0.8738, 0.7734, 0.2201], ["Sr", 0.7039, 0.0576, 0.5999], ["O", 0.5883, 0.1975, 0.927], ["Ga", 0.9826, 0.9824, 0.5608], ["Ga", 0.5575, 0.9141, 0.3378], ["Ga", 0.8281, 0.669, 0.3154], ["Sr", 0.4883, 0.0391, 0.0704], ["O", 0.9736, 0.9683, 0.8508], ["O", 0.5857, 0.3768, 0.2827], ["Ga", 0.3378, 0.2939, 0.9745], ["Sr", 0.2763, 0.8971, 0.5201], ["O", 0.1828, 0.9518, 0.9419], ["Ga", 0.4423, 0.3437, 0.2339], ["O", 0.5342, 0.0321, 0.7271], ["Ga", 0.7665, 0.8178, 0.5188], ["O", 0.0009, 0.1157, 0.6393], ["O", 0.4271, 0.598, 0.9364], ["O", 0.326, 0.4199, 0.2831], ["Ga", 0.6486, 0.3226, 0.5818], ["Sr", 0.0638, 0.2977, 0.5702], ["O", 0.3691, 0.5512, 0.6903], ["Ga", 0.2227, 0.4357, 0.1666], ["O", 0.6087, 0.0083, 0.2307], ["O", 0.1318, 0.5049, 0.2661], ["Sr", 0.0581, 0.7228, 0.483], ["O", 0.9152, 0.554, 0.2733], ["O", 0.4355, 0.3657, 0.0752], ["Sr", 0.8002, 0.1822, 0.0155], ["O", 0.6479, 0.9655, 0.958], ["Ga", 0.5912, 0.4998, 0.379], ["O", 0.2081, 0.4745, 0.8524], ["O", 0.6761, 0.4558, 0.5087], ["O", 0.1989, 0.7911, 0.3263], ["Ga", 0.3066, 0.424, 0.749], ["Ga", 0.2767, 0.5842, 0.9379], ["Ga", 0.5824, 0.3318, 0.8545], ["O", 0.9237, 0.3227, 0.109], ["O", 0.9241, 0.6745, 0.6986], ["O", 0.2329, 0.701, 0.5777], ["Sr", 0.8742, 0.5165, 0.5846], ["O", 0.2701, 0.7821, 0.1015], ["O", 0.2211, 0.0544, 0.3891], ["O", 0.5715, 0.2054, 0.5196], ["O", 0.4697, 0.5599, 0.4376], ["Sr", 0.4169, 0.2037, 0.6483]]}, "run_times": ["r²SCAN and HSE06 on the channel's crystal in our DFT code (8 atoms): 8 s on 16 vCPUs (Intel Xeon).", "melt, quench and vibrations of the glass with PET-MAD, 6 runs (115 atoms): 1,985 to 2,246 s each on 4 vCPUs (AMD EPYC).", "r²SCAN relaxation of the glass in our DFT code, 6 runs (115 atoms): 296 to 980 s each on 16 vCPUs (AMD EPYC, Intel Xeon).", "levels of the glass in our DFT code, once with HSE06 and twice with dielectric-dependent PBE0, 6 runs (115 atoms): 406 to 691 s each on 16 vCPUs (AMD EPYC, Intel Xeon).", "melt and quench of the insulator on the channel with PET-MAD, 10 runs (288 atoms): 1,038 to 6,557 s each on 16 vCPUs (AMD EPYC).", "r²SCAN relaxation of the stack in our DFT code, 10 runs (384 atoms): 240 to 430 s each on 16 vCPUs (AMD EPYC)."]}